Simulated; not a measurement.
{"material": "amorphous Al₈₂Hf₁₈ oxynitride with 48% N", "nominal_atomic_percent": {"Al": 35.93, "Hf": 7.89, "N": 26.97, "O": 29.22}, "how_its_cells_were_made": "The learned potential PET-MAD-S 1.6 cooled 6 melts of about 100 atoms (starting temperature 3700 to 4400 K) at 81 to 260 K/ps, with its pressure corrected to DFT's, to 45% of their starting temperature, and then to 300 K in a few ps. VASP, in r²SCAN+rVV10 without spin, then relaxed each glass's atoms and volume at 0 K. Springs kept the hot anions from pairing. So fast a quench leaves more disorder than a real glass has, and the composition may really crystallise or unmix.", "cell": "Number 3 of 6. One cell's values scatter about the glass's.", "atoms_in_the_cell": {"Al": 35, "Hf": 8, "N": 27, "O": 28}, "structure": {"method": "A learned potential's quench, last relaxed in r²SCAN+rVV10 by our DFT code.", "cubic_cell_side_angstrom": 10.442, "positions_angstrom": {"Al": [[4.85, 10.17, 6.01], [10.27, 5.2, 8.79], [6.04, 2.31, 9.29], [1.65, 0.98, 5.08], [6.08, 4.99, 4.44], [1.32, 9.54, 9.0], [4.52, 6.31, 2.05], [5.18, 2.74, 5.43], [0.68, 2.68, 10.34], [6.73, 8.18, 1.04], [8.93, 6.05, 1.25], [6.77, 4.11, 0.56], [9.32, 10.42, 4.82], [2.11, 9.19, 6.07], [5.84, 4.85, 7.81], [8.4, 2.89, 8.56], [1.45, 5.28, 2.12], [7.41, 0.95, 6.86], [5.05, 2.48, 2.31], [1.52, 6.96, 0.27], [1.43, 9.95, 1.38], [9.02, 5.79, 5.47], [8.1, 6.74, 8.57], [3.17, 6.37, 4.95], [5.65, 7.93, 8.35], [8.11, 7.74, 3.74], [2.0, 2.37, 2.12], [6.42, 0.06, 4.04], [4.34, 0.07, 8.67], [3.84, 8.58, 0.23], [8.79, 10.2, 2.07], [4.32, 9.39, 2.96], [5.94, 0.52, 0.98], [5.56, 7.35, 5.08], [9.67, 2.72, 5.78]], "Hf": [[1.57, 4.1, 4.97], [9.41, 3.14, 2.69], [2.91, 6.41, 7.93], [8.26, 9.91, 9.4], [9.93, 8.22, 6.7], [2.72, 2.17, 7.62], [3.4, 4.48, 10.34], [0.86, 8.01, 3.58]], "N": [[5.27, 9.07, 4.55], [9.43, 6.09, 7.28], [5.23, 0.63, 2.69], [4.69, 6.1, 3.9], [1.97, 8.74, 0.11], [7.44, 9.93, 0.85], [7.25, 6.41, 4.86], [9.74, 7.41, 4.71], [5.47, 9.57, 7.61], [5.96, 2.37, 0.68], [1.53, 5.77, 9.33], [6.08, 1.13, 5.58], [10.02, 3.38, 9.1], [7.43, 1.2, 8.73], [0.75, 3.65, 1.61], [9.91, 4.25, 4.81], [6.91, 3.94, 9.05], [8.21, 4.38, 1.7], [3.08, 0.32, 6.05], [0.62, 9.82, 5.03], [8.06, 9.7, 3.72], [1.77, 5.7, 3.81], [7.95, 7.33, 2.01], [1.37, 8.37, 7.54], [2.86, 6.05, 1.2], [4.15, 4.87, 8.53], [4.92, 8.12, 1.65]], "O": [[3.47, 3.02, 5.89], [4.64, 1.82, 8.32], [5.63, 3.36, 3.75], [2.55, 0.34, 8.64], [9.15, 1.46, 1.78], [6.84, 7.93, 9.72], [1.79, 2.2, 3.83], [4.65, 10.2, 10.37], [10.4, 9.38, 2.18], [8.33, 2.56, 6.81], [9.07, 6.09, 9.91], [5.93, 4.22, 6.12], [10.2, 10.22, 9.48], [6.52, 6.49, 7.76], [8.63, 8.38, 8.17], [4.08, 7.7, 9.15], [2.23, 5.42, 6.3], [9.36, 1.68, 4.42], [5.32, 5.1, 0.95], [2.45, 7.97, 4.85], [2.26, 2.94, 9.49], [0.93, 2.23, 6.32], [8.7, 10.2, 6.45], [1.43, 1.21, 0.94], [4.31, 7.01, 6.36], [3.51, 3.11, 1.75], [0.27, 6.57, 1.61], [2.56, 9.56, 2.7]]}}, "density": {"method": "The volume that VASP's r²SCAN+rVV10 gave after the learned potential's quench.", "known_error": "It was 4% from the measured density (root mean square) in 45 oxide glasses and dense films.", "g_per_cm3": 4.66}, "thermal_conductivity": {"method": "Calculated by the harmonic theory of Allen and Feldman, in r²SCAN+rVV10 without spin, by our plane-wave PAW DFT code. That relaxed the cell's atoms again at its volume, to 0.003 eV/Å, and found its force constants by perturbation theory, at 500 eV and Γ. They were interpolated to 4×4×4 wavevectors, with the long-ranged forces of the Born charges. A mode's diffusivity sums its couplings to the others by the heat flux, and we gave that sum's delta function a Gaussian's standard deviation of 1.5 meV, which is four spacings of the lower half of the modes. The modes have Bose–Einstein statistics, and the structure is frozen at every temperature. Anharmonicity, the long free paths of sound waves, any electrons' heat and a film's interfaces are left out.", "known_error": "It usually reads low, and it failed its check on films. For about 55 bulk oxide glasses at room temperature, it gave a median 0.8 of the measured value, and 0.65 to 1.1 for eight in ten. About a quarter of those were measured as diffusivities, which we multiplied by our own heat capacities. For 19 oxide and nitride films the median was 0.8 too, but that range was 0.5 to 1.6, and it predicted the changes between one laboratory's films no better than assuming none. In–Zn and In–Ga–Zn oxides read 0.45 to 0.75, and no oxide of Hf or Zr could be checked. Other temperatures are nearly unchecked, and the cold values can be much lower still, as Si₃N₄'s was at 100 K.", "at_300_k_w_per_m_k": 1.04, "along_x_y_and_z_at_300_k_w_per_m_k": [1.04, 1.05, 1.05], "by_temperature_w_per_m_k": {"100 K": 0.383, "150 K": 0.62, "200 K": 0.805, "250 K": 0.943, "300 K": 1.04, "400 K": 1.18, "500 K": 1.25, "600 K": 1.3}}, "dielectric_response": {"method": "Perturbation theory in r²SCAN+rVV10 by our DFT code, on a shifted 2×2×2 mesh, with the ions' part from the harmonic modes at Γ. One soft mode can dominate that part in a cell.", "known_error": "These weren't themselves checked against measurements. In 356 oxide cells both constants were a median 2% above those of a method in VASP, whose static constant erred by about 25% against measured oxides. That one was 1.6 to 1.8 times too high for five of nine films with much La or Zr, and only 0.4 to 0.6 of the four highest measured constants, those of Nb₂O₅, SrTa₂O₆, LaLuO₃ and a bismuth borate.", "electronic_dielectric_constant": 3.97, "static_dielectric_constant": 11.4, "mean_born_charges_e": {"Al": 2.67, "Hf": 4.39, "N": -2.49, "O": -2.2}}, "notes_on_the_results": {"remarks": ["1 of the 6 melts showed Bragg peaks at first, and ended amorphous only when cooled again, faster."]}, "run_times": ["r²SCAN+rVV10 relaxation, perturbation theory with a field and Allen–Feldman sums in our DFT code (98 atoms): 373 s on 16 vCPUs (AMD EPYC)."]}